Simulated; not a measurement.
{"formula": "TiRuSn", "space_group": "Pnma", "property": "Mössbauer parameters", "of": {"nucleus": "119Sn"}, "method": {"name": "r²SCAN", "program": "dft", "known_error": "In our tests its isomer shifts missed 27 measured ones by 0.12 mm/s on average, and its splittings were typically a quarter off, and too large for tin(II)."}, "notes": ["The parameters are for atoms at rest. Velocities are for the γ ray of 23.87 keV. The splitting has the sign of eQVzz, for the excited level's tabulated quadrupole moment Q of −132 mb (Stone, IAEA, INDC(NDS)-0833, 2021).", "The hyperfine field rests on the calculated magnetic order, leaves out its orbital and dipolar parts, and isn't given as a value. At Sb in Pd₂MnSb it was 15% too large (Phys. Rev. C 13, OSTI 7362589).", "The isomer shift is against CaSnO₃ or SnO₂, from the density at the nucleus by a straight line that is fitted to the measured shifts of 27 sites. How well it ranks similar crystals hasn't been tested.", "Spin–orbit coupling is left out, which can move the gradients at and beside Sn. In our tests it moved some heavy elements' by next to nothing, and Bi's in Bi₂Se₃ by over half.", "The gradients are those of the magnetic state, whose order, uneven filling of the orbitals or slight distortion can give a site a gradient or an asymmetry that the structure's symmetry forbids.", "The remaining notes are on the crystal's structure and ground state.", "r²SCAN puts grey tin, the reference for Sn, about 0.1 eV per atom too far below white tin, the metal (against the real difference in Mehl et al., arXiv:2010.07168). So a metal's formation energy can be about 0.1 eV too high for each Sn atom, as our fit to measured intermetallics also finds, with a wide scatter. That changes its energy above the hull only where elemental Sn is a competing phase."], "caution": "The crystal's structure or ground state is in some doubt; see the notes after the results.", "values": {"sites": {"Sn": {"isomer_shift_mm_per_s": 1.44, "quadrupole_splitting_mm_per_s": -0.94, "Vzz_1e21_V_per_m2": 11.3, "asymmetry": 0.07, "Vzz_axis": "at 90° to its shortest bond (to Ru)", "contact_hyperfine_field_T": null}}}, "structure": {"cell": {"a": 5.624, "b": 4.483, "c": 7.954}, "sites": [["Ti", "4c", 0.0224, 0.25, 0.2678], ["Ru", "4c", 0.1833, 0.25, 0.567], ["Sn", "4c", 0.1855, 0.25, 0.9091]], "relaxed_in": "r²SCAN", "starting_structure": "a guess, made by putting other elements into a known structure and scaling its cell"}, "ground_state": {"method": "r²SCAN", "program": "dft", "energy_above_hull_meV_per_atom": 153, "magnetic_order": "ferromagnetic"}, "notes_on_the_results": {"notes": ["At Sn the calculation gives a contact hyperfine field of −4.3 T, counted as positive along the crystal's net spin moment.", "By Löwdin's projections, Sn's valence shell holds 1.31 s and 2.96 p electrons, of which the p orbital along the axis of Vzz holds 0.90 electrons, and the two across it 1.03 each on average. These counts move charge from anions to cations, so they compare only between sites with like neighbours, and to about 0.03 electron. In our tests an imbalance of under 0.2 electron followed the gradient poorly. In a few test crystals an s electron was worth about +3.6 mm/s of shift, and a p electron −0.4.", "The remaining notes are on the crystal's structure and ground state.", "The crystal's relaxation moved far from the starting structure.", "DFT often gives a metal weak moments that the real one lacks, so this one's may not be real."]}, "run_times": {"this_property": ["r²SCAN single point with electric field gradients, 2 runs (12 atoms, spin-polarised): 37 s (450 k-points) and 59 s (972 k-points) on 16 vCPUs (AMD EPYC).", "r²SCAN single point (12 atoms, 576 k-points, spin-polarised): 45 s on 16 vCPUs (AMD EPYC).", "Together these used 38 vCPU-minutes."]}}